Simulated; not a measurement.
{"formula": "Ti3GeC2", "space_group": "P6_3/mmc", "property": "the optical frequencies, with the atoms that move in each", "method": {"name": "lattice dynamics at Γ, starting from the crystal as relaxed in PBE+D3", "program": "our DFT code", "run_in": "PBE+D3", "as_run": ["Our DFT code calculated the vibrations at Γ by perturbation theory in PBE+D3, for the relaxed crystal."], "in_general": "The harmonic frequencies at the zone centre of the primitive cell are calculated in the ground state's own method and magnetic order, for a metal or an insulator. They leave out the longitudinal shift, anharmonicity and the rest of the zone, so they can't show that a crystal is stable. Against 15 or more crystals' measurements, r²SCAN's and HSE06's highest frequency was typically 2 or 3% off, more if soft. Our DFT code gives the force constants, or VASP the forces on displaced atoms, from which our own scripts take them. The scripts impose the crystal's symmetry and the acoustic sum rule, and find the modes."}, "notes": ["Our DFT code calculated the vibrations at Γ by perturbation theory in PBE+D3, for the relaxed crystal."], "values": {"lowest_optical_vibration_at_Γ_in_cm⁻¹": 88, "highest_vibration_at_Γ_without_the_longitudinal_shift_in_cm⁻¹": 683}, "structure": {"cell": {"a": 3.061, "c": 17.682}, "sites": [["Ti", "2a", 0, 0, 0], ["Ti", "4f", "1/3", "2/3", 0.133], ["Ge", "2b", 0, 0, 0.25], ["C", "4f", "1/3", "2/3", 0.5717]], "relaxed_in": "PBE+D3", "starting_structure": "a calculated one from the Materials Project"}, "notes_on_the_results": {"notes": ["Optical vibrations at Γ in cm⁻¹, each with the element that has the largest share of its kinetic energy: 88 (×2, 86% Ti), 93 (×2, 88% Ge), 129 (×2, 69% Ge), 135 (86% Ti), 157 (73% Ge), 191 (×2, 93% Ti), 191 (×2, 82% Ti), 248 (66% Ge), 281 (94% Ti), 282 (×2, 99% Ti), 284 (×2, 100% Ti), 311 (69% Ti), 411 (98% Ti), 420 (93% Ti), 578 (84% C), 583 (84% C), 631 (×2, 93% C), 634 (×2, 92% C), 636 (×2, 86% C), 636 (×2, 86% C), 676 (94% C), 683 (94% C).", "Each element's frequency in cm⁻¹, if one of its atoms moved in every primitive cell, all in step, with the other atoms held, as a root mean square over sites and directions: Ti 288, Ge 153 and C 601. That leaves out the forces between an atom and its own copies, the nearest 3.1 Å away, so an atom that moved alone could be far faster. The root mean square of all the frequencies at Γ, with the three acoustic ones as zero, is 407 cm⁻¹."]}, "run_times": {"this_calculation": ["Our DFT code, PBE+D3 DFPT Γ-point phonons with their ground state (12 atoms, 768 k-points): 4.0 min on 16 vCPUs (AMD EPYC)."]}}